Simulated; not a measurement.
{"formula": "Ni2Rh9Ir", "space_group": "P4/mmm", "property": "plasma frequency and Fermi velocity", "method": {"name": "r²SCAN", "program": "The DFT code and BoltzTraP2 26.3.1", "known_error": "In our tests on 28 metals, its plasma frequencies missed the measured ones by 13% in the median and were mostly too high, most of all in the magnets Fe and FeSn, at 1.7 and 2.6 times the measured."}, "notes": ["BoltzTraP2 interpolated the bands from 2925 irreducible k-points. The sums over the Fermi surface are at 300 K, without spin–orbit coupling. The plasma frequency is Drude's, unscreened. All electrons are taken to have one mean free path λ, which isn't calculated. Correlations that make electrons heavier are left out.", "These are the figures of the magnetic order that is given, and can change much with that order.", "The remaining notes are on the crystal's structure and ground state.", "r²SCAN can give a metal moments that are too large, or that the real one lacks, and can choose the wrong order."], "caution": "The crystal's structure or ground state is in some doubt; see the notes after the results.", "values": {"plasma_frequency_eV": 5.03, "rms_fermi_velocity_1e5_m_per_s": 3.59, "resistivity_times_mean_free_path_1e-16_ohm_m2": 7.69, "lowest_plasma_frequency_eV": 3.24, "highest_plasma_frequency_eV": 5.72, "resistivity_times_mean_free_path_along_best_axis_1e-16_ohm_m2": 6.1, "resistivity_times_mean_free_path_along_worst_axis_1e-16_ohm_m2": 16.0}, "structure": {"cell": {"a": 3.77, "c": 11.278}, "sites": [["Ni", "2g", 0, 0, 0.3374], ["Rh", "1c", 0.5, 0.5, 0], ["Rh", "2e", 0, 0.5, 0.5], ["Rh", "2h", 0.5, 0.5, 0.3341], ["Rh", "4i", 0, 0.5, 0.1691], ["Ir", "1a", 0, 0, 0]], "relaxed_in": "r²SCAN", "starting_structure": "a calculated one from the Alexandria database"}, "ground_state": {"method": "r²SCAN", "program": "dft", "energy_above_hull_meV_per_atom": 21, "magnetic_order": "antiferromagnetic", "kind_of_order_is_decided_in_this_method": false}, "notes_on_the_results": {"notes": ["The plasma frequency is 5.72 eV in the ab plane and 3.24 along c, with a root mean square of 5.03. On their own k-mesh, these sums have 1.00 states per eV and atom at the Fermi level.", "The resistivity times λ is 6.10 × 10⁻¹⁶ Ω m² in the ab plane and 16.0 along c, with a harmonic mean of 7.69.", "The remaining notes are on the crystal's structure and ground state.", "The magnetic order is undecided, since the lowest states are too close to rank with confidence."]}, "run_times": {"this_property": ["r²SCAN single point with band energies, 37 runs (24 atoms, 392 k-points, spin-polarised): from 47 s (bands at 42 k-points) to 4.0 min (bands at 152 k-points) on 16 vCPUs, summing to 82 min.", "BoltzTraP2, band interpolation and Boltzmann transport, 6 runs (24 atoms): from 7 s (58 bands, 42 irreducible k-points) to 98 s (60 bands, 2,925 irreducible k-points) on 4 vCPUs (Intel Xeon), summing to 2.8 min.", "Together these used 22 vCPU-hours."]}}